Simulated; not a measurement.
{"material": "amorphous Si₈₉Sr₁₁ oxide", "nominal_atomic_percent": {"O": 65.4, "Si": 30.8, "Sr": 3.81}, "how_its_cells_were_made": "The learned potential PET-MAD-S 1.6 cooled 6 melts of about 101 atoms (starting temperature 3900 to 4500 K) at 86 to 99 K/ps, with its pressure corrected to DFT's, to 45% of their starting temperature, and then to 300 K in a few ps. VASP, in r²SCAN+rVV10 without spin, then relaxed each glass's atoms and volume at 0 K. Springs kept the hot anions from pairing. So fast a quench leaves more disorder than a real glass has, and the composition may really crystallise or unmix.", "cell": "Number 6 of 6. One cell's values scatter about the glass's.", "atoms_in_the_cell": {"O": 66, "Si": 31, "Sr": 4}, "structure": {"method": "A learned potential's quench, last relaxed in r²SCAN+rVV10 by our DFT code.", "cubic_cell_side_angstrom": 11.663, "positions_angstrom": {"O": [[6.69, 9.19, 1.47], [0.55, 8.14, 11.11], [0.45, 10.69, 0.16], [11.23, 8.8, 3.78], [9.66, 4.39, 1.8], [10.37, 4.63, 7.64], [9.78, 7.16, 7.04], [2.69, 5.81, 5.52], [3.72, 8.01, 8.7], [8.46, 11.18, 1.42], [8.68, 9.23, 3.21], [5.08, 4.1, 2.24], [6.38, 6.29, 7.14], [9.66, 1.36, 11.46], [7.23, 11.12, 8.34], [6.25, 5.8, 4.43], [4.5, 8.09, 3.59], [11.55, 5.81, 5.63], [6.66, 4.15, 8.6], [10.72, 2.3, 9.05], [8.8, 8.94, 8.72], [1.92, 1.16, 0.4], [8.19, 6.31, 9.04], [2.05, 3.77, 0.46], [1.5, 3.2, 9.54], [6.76, 10.97, 3.46], [6.16, 1.75, 7.51], [1.23, 6.79, 3.58], [5.09, 0.54, 5.12], [11.34, 3.39, 11.37], [0.83, 0.58, 9.76], [0.89, 1.7, 4.81], [6.63, 3.72, 5.93], [0.89, 5.6, 10.48], [9.8, 6.86, 2.7], [10.64, 7.13, 9.42], [4.7, 2.09, 0.33], [4.64, 11.32, 7.64], [8.82, 5.28, 5.58], [5.47, 0.82, 9.83], [7.89, 3.87, 3.69], [7.84, 6.24, 1.0], [6.16, 8.76, 8.68], [8.81, 1.96, 2.21], [0.94, 1.68, 7.37], [0.56, 2.4, 2.28], [7.16, 1.42, 0.13], [10.46, 6.25, 0.24], [10.41, 3.08, 3.99], [1.36, 8.77, 1.83], [5.4, 11.13, 0.38], [5.51, 1.49, 2.73], [1.21, 4.21, 4.06], [10.46, 9.0, 1.28], [5.09, 8.56, 11.08], [5.63, 6.38, 9.72], [7.31, 9.95, 10.68], [3.15, 2.4, 2.42], [9.08, 3.68, 9.96], [4.13, 10.79, 3.17], [2.15, 9.25, 4.22], [8.54, 2.74, 7.48], [3.14, 2.58, 6.09], [2.8, 10.74, 10.53], [4.2, 9.78, 5.6], [2.55, 0.03, 6.16]], "Si": [[1.6, 11.58, 11.09], [1.09, 4.06, 10.87], [1.09, 8.38, 3.38], [0.35, 2.86, 3.82], [5.92, 0.42, 8.35], [8.5, 1.05, 0.93], [3.76, 9.41, 3.99], [6.69, 5.81, 8.59], [10.02, 8.45, 2.76], [5.37, 0.12, 3.56], [7.42, 9.68, 9.09], [1.9, 2.42, 1.39], [5.66, 0.94, 11.42], [1.29, 5.68, 4.78], [6.95, 3.13, 7.39], [11.43, 6.76, 10.76], [10.12, 2.67, 10.69], [7.65, 10.16, 2.39], [9.19, 3.35, 2.93], [9.33, 5.95, 1.39], [0.29, 9.18, 0.67], [7.4, 4.82, 4.93], [6.07, 9.69, 0.05], [9.3, 7.39, 8.57], [10.14, 5.72, 6.39], [5.05, 7.89, 9.55], [4.14, 11.34, 6.1], [0.73, 1.93, 8.9], [1.94, 1.59, 6.06], [9.6, 3.48, 8.4], [4.69, 2.63, 1.87]], "Sr": [[4.66, 7.26, 6.03], [4.2, 4.02, 4.65], [5.81, 6.48, 2.1], [2.4, 9.89, 8.47]]}}, "density": {"method": "The volume that VASP's r²SCAN+rVV10 gave after the learned potential's quench.", "known_error": "It was 4% from the measured density (root mean square) in 45 oxide glasses and dense films.", "g_per_cm3": 2.38}, "thermal_conductivity": {"method": "Calculated by the harmonic theory of Allen and Feldman, in r²SCAN+rVV10 without spin, by our plane-wave PAW DFT code. That relaxed the cell's atoms again at its volume, to 0.003 eV/Å, and found its force constants by perturbation theory, at 500 eV and Γ. They were interpolated to 4×4×4 wavevectors, with the long-ranged forces of the Born charges. A mode's diffusivity sums its couplings to the others by the heat flux, and we gave that sum's delta function a Gaussian's standard deviation of 1.4 meV, which is four spacings of the lower half of the modes. The modes have Bose–Einstein statistics, and the structure is frozen at every temperature. Anharmonicity, the long free paths of sound waves, any electrons' heat and a film's interfaces are left out.", "known_error": "It usually reads low, and it failed its check on films. For about 55 bulk oxide glasses at room temperature, it gave a median 0.8 of the measured value, and 0.65 to 1.1 for eight in ten. About a quarter of those were measured as diffusivities, which we multiplied by our own heat capacities. For 19 oxide and nitride films the median was 0.8 too, but that range was 0.5 to 1.6, and it predicted the changes between one laboratory's films no better than assuming none. In–Zn and In–Ga–Zn oxides read 0.45 to 0.75, and no oxide of Hf or Zr could be checked. Other temperatures are nearly unchecked, and the cold values can be much lower still, as Si₃N₄'s was at 100 K.", "at_300_k_w_per_m_k": 0.748, "along_x_y_and_z_at_300_k_w_per_m_k": [0.592, 0.804, 0.847], "by_temperature_w_per_m_k": {"100 K": 0.391, "150 K": 0.528, "200 K": 0.624, "250 K": 0.695, "300 K": 0.748, "400 K": 0.822, "500 K": 0.869, "600 K": 0.901}}, "dielectric_response": {"method": "Perturbation theory in r²SCAN+rVV10 by our DFT code, on a shifted 2×2×2 mesh, with the ions' part from the harmonic modes at Γ. One soft mode can dominate that part in a cell.", "known_error": "These weren't themselves checked against measurements. In 356 oxide cells both constants were a median 2% above those of a method in VASP, whose static constant erred by about 25% against measured oxides. That one was 1.6 to 1.8 times too high for five of nine films with much La or Zr, and only 0.4 to 0.6 of the four highest measured constants, those of Nb₂O₅, SrTa₂O₆, LaLuO₃ and a bismuth borate.", "electronic_dielectric_constant": 2.18, "static_dielectric_constant": 4.73, "mean_born_charges_e": {"O": -1.61, "Si": 3.12, "Sr": 2.36}}, "run_times": ["r²SCAN+rVV10 relaxation, perturbation theory with a field and Allen–Feldman sums in our DFT code (101 atoms): 514 s on 16 vCPUs (AMD EPYC)."]}